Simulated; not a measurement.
{"title": "Sc dissolved in hexagonal NbN", "series": ["Guests in hexagonal NbN, on the Nb site", "Sc in conducting nitrides, on a metal's site"], "method": "Plane-wave PAW DFT in our DFT code, in a neutral periodic cell of the ideal crystal, of fixed size, at 0 K, with no zero-point energy or spin–orbit coupling. The learned potential PET-OMat-S 1.0 proposed starting structures, and gives none of the values. r²SCAN relaxed them with quicker settings: a 2×2×2 k-mesh, a smearing of 0.2 eV, coarser grids, larger cores for a host's late metals, and plane waves that fade out around 390 eV. r²SCAN's energies are single points at those structures, on a 6×6×6 mesh (interpolated from a coarser one) with that cutoff at 510 eV and a search for lower electronic and magnetic states, and are extrapolated from a smearing of 0.1 eV to none. PBEsol, RPBE and optB86b-vdW gave single points on the coarse mesh, with spin only where r²SCAN has moments and with those structures stretched to each one's own lattice, and take r²SCAN's correction for the mesh.", "definitions": "A solution energy is that of putting one guest atom in the crystal, and is positive where that costs energy. The guest comes from hexagonal close-packed Sc. A removed host atom goes to a reservoir at either of two limits. Each is where the host meets that pure element (body-centred cubic Nb; N₂ gas) or, if that comes first, where the other element's vacancies cost nothing. Each method has its own limits, which are named as in r²SCAN. These are outer bounds, which ignore antisites, the host's other compounds and any that the guest would form. A relaxation volume is by how much the defect would swell the crystal at a fixed shape (which the bulk modulus also assumes), from the cell's pressure. The strain energy is roughly what that swelling would take off the solution energy, and hasn't been taken off. A route's highest saddle includes the making of any vacancy, and so is its activation energy in equilibrium, along its easiest direction. Routes and sites that aren't listed aren't compared, and may be lower.", "known_errors": "These solution energies haven't been checked against measurements. In compounds, activation energies were on average 51% off the measured ones, and 9 of 10 were too high. That misses our mark for the values. In tests, a final mesh 1.6 times as dense moved 9 solution energies by 0.03 eV on average (0.9% of their size, and 0.06 eV at most). Cells of twice the size moved 15 solution energies by 0.05 eV on average (1.4% of their size, and 0.19 eV at most). VASP in our DFT code's place moved 9 solution energies by 0.01 eV on average (0.3% of their size, and 0.03 eV at most).", "host": {"name": "hexagonal NbN", "structure": "WC type", "space_group": "P-6m2 (187)", "r²SCAN lattice constants, Å": [2.953, 2.953, 2.876], "r²SCAN bulk modulus, GPa": 332, "supercell": "128 sites, at least 11.5 Å from their images", "formation energy, eV per atom": {"r²SCAN": -1.33, "PBEsol": -1.33, "RPBE": -0.95, "optB86b-vdW": -1.34}, "r²SCAN mean Bader charges, e": {"Nb": 1.59, "N": -1.59}, "r²SCAN chemical potentials, in eV from the pure elements'": {"Nb-rich": {"Nb": 0.0, "N": -2.66}, "N-rich": {"Nb": -2.66, "N": 0.0}}}, "sites": {"on the Nb site": {"solution energy, eV": {"against pure Nb": {"r²SCAN": -0.08, "PBEsol": -0.19, "RPBE": -0.1, "optB86b-vdW": -0.24}, "Nb-rich": {"r²SCAN": -0.08, "PBEsol": -0.19, "RPBE": -0.1, "optB86b-vdW": -0.24}, "N-rich": {"r²SCAN": -2.74, "PBEsol": -2.85, "RPBE": -2.01, "optB86b-vdW": -2.91}}, "agreement": "r²SCAN, PBEsol, RPBE and optB86b-vdW put its value against pure Nb from -0.24 to -0.08 eV, a spread of 200% of r²SCAN's value.", "in r²SCAN": {"guest's nearest atoms' distances, Å": {"N": [2.27, 2.27, 2.27, 2.27, 2.27, 2.27], "Nb": [2.87, 2.87]}, "guest's Bader charge, e": 1.63, "guest's Bader volume, Å³": 8.7, "guest's moment, μB": 0.07, "relaxation volume, Å³": 0.3, "those distances in the perfect crystal, Å": {"N": [2.23, 2.23, 2.23, 2.23, 2.23, 2.23], "Nb": [2.88, 2.88]}, "guest's distance from the site, Å": 0.0, "largest move of a host atom, Å": 0.04, "strain energy of the fixed cell, eV": 0.0, "atoms around the guest (x y z from it, Å)": "N 1.49 -0.86 -1.47; N 1.49 -0.86 1.47; N 0.00 1.72 -1.47; N 0.00 1.72 1.47; N -1.49 -0.86 1.47; N -1.49 -0.86 -1.47; Nb 0.00 0.00 -2.87; Nb 0.00 0.00 2.87; Nb -1.48 2.56 0.00; Nb -2.96 0.00 0.00; Nb 2.96 0.00 0.00; Nb 1.48 2.56 0.00; Nb 1.48 -2.56 0.00; Nb -1.48 -2.56 0.00"}}}, "compared": {"Nb-rich": {"each route's highest saddle over the guest on its lowest site, eV": {"by Nb vacancies": {"r²SCAN": 6.2, "PBEsol": 6.36, "RPBE": 5.5, "optB86b-vdW": 6.32}}}, "N-rich": {"each route's highest saddle over the guest on its lowest site, eV": {"by Nb vacancies": {"r²SCAN": 3.54, "PBEsol": 3.69, "RPBE": 3.59, "optB86b-vdW": 3.65}}}}, "run_times": ["r²SCAN relaxation of the perfect supercell, in our DFT code (128 atoms): 78 s on 16 vCPUs (AMD EPYC).", "r²SCAN single points at the full cutoff, on the fine mesh with a search for lower electronic states, and on the coarse mesh, in our DFT code (128 atoms): 542 s on 16 vCPUs (AMD EPYC).", "single points in PBEsol, RPBE, optB86b-vdW, in our DFT code (128 atoms): 111 s on 8 vCPUs (AMD EPYC).", "relaxations of a reference crystal or molecule in each functional, in our DFT code, 8 runs (1 to 2 atoms): 7 to 20 s each on 8 vCPUs (AMD EPYC).", "a search for single sites' forms with the learned potential PET-OMat-S 1.0, which only proposes structures (128 atoms): 71 s on 4 vCPUs (AMD EPYC).", "r²SCAN relaxations of one site, in our DFT code (128 atoms): 87 s on 8 vCPUs (AMD EPYC 9755).", "r²SCAN single points at the full cutoff, on the fine mesh with a search for lower electronic states, and on the coarse mesh, in our DFT code (128 atoms): 61 s on one H100.", "single points in PBEsol, RPBE, optB86b-vdW, in our DFT code (128 atoms): 24 s on one H100."]}